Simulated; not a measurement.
{"formula": "PaCl5", "space_group": "C2/c", "property": "lattice thermal conductivity", "of": {"temperature_K": 600}, "method": {"name": "the phonons' Boltzmann equation with three-phonon, four-phonon and isotope scattering, and wave-like tunnelling between branches, on forces from r²SCAN+rVV10", "program": "The DFT code, phono3py 4.13 and FourPhonon 1.3, with our own scripts for the force constants", "known_error": "In our tests near 300 K, some in PBEsol, crystals that were too anharmonic for this method or had imaginary modes came out at 0.3 to 4 times the measured value."}, "notes": ["An element's sites are numbered in the order in which the structure lists them.", "Pa is taken as one isotope, and the defects that radioactive decay leaves in a real crystal, which lower its conductivity, are left out.", "Wavevectors q are in the reciprocal axes of the conventional cell. After ≡ comes the shortest equivalent one.", "The vibrations are calculated without spin–orbit coupling, which can shift them with such heavy atoms.", "The remaining notes are on the crystal's structure and ground state.", "Few compounds of Pa have been made, so a missing competing phase is likelier than usual.", "Where empty 5f levels set the gap, that in r²SCAN+rVV10 can be far narrower than a hybrid functional's, and we haven't tested it against measurement.", "With spin–orbit coupling a gap in r²SCAN+rVV10 is usually too narrow, so it needn't be nearer the real one than the gap without."], "caution": "Some of these results are doubtful; see the notes after them.", "values": {"conductivity_W_per_m_K": null}, "structure": {"cell": {"a": 7.883, "b": 11.307, "c": 8.41, "beta": 106.9}, "sites": [["Pa", "4e", 0, 0.0727, 0.25], ["Cl", "4e", 0, 0.2939, 0.25], ["Cl", "8f", 0.0097, 0.131, 0.9374], ["Cl", "8f", 0.1717, 0.4326, 0.6573]], "relaxed_in": "r²SCAN+rVV10", "starting_structure": "a measured one from the Crystallography Open Database"}, "ground_state": {"method": "r²SCAN+rVV10", "program": "dft", "energy_above_hull_meV_per_atom": 0, "magnetic_order": "none"}, "notes_on_the_results": {"notes": ["The conductivity isn't settled, since at 600 K the calculated widths of its phonons are on average 43.5% of their frequencies, counting none as over 100%, and we trust this perturbation theory only up to 8%. Without four-phonon scattering, whose calculated rates are unsure once they are so high, the mean width would be 19.6%. The fitted force constants give no imaginary phonon.", "Much of the heat would pass by tunnelling between modes, which this method overestimates in a crystal of weakly bound layers, chains or molecules. The solution itself came to 0.29 W/(m K), as a mean over directions. That and the figures below may be far off, and count as no values. In our tests, crystals that were too anharmonic mostly came out at 0.4 to 0.9 times their measured conductivities, but CuI at 4 times. The force constants were fitted to the forces in 118 randomly displaced supercells, with Born charges found by perturbation theory with r²SCAN.", "By direction, the solution came to 0.36 W/(m K) along a, 0.23 along b and 0.29 along c. The lowest isn't settled, since much of it is tunnelling between modes, which this method overestimates across weakly bound layers or chains. The middle principal value, 0.29, may be too high, since 76% of it is tunnelling between modes, which this method overestimates across weakly bound chains or molecules.", "The heat capacity is 1.36 MJ/(m³ K). In displacements as large as classical thermal motion's, the cubic forces are 26% of the harmonic ones. The strongest bonds set that figure, which says little of a loosely held atom. Over all the modes, most of which carry little heat, the phonons' widths are on average 43.5% of their frequencies, and would be 19.6% without four-phonon scattering. Four-phonon collisions make 61% of the scattering of those that carry the heat.", "Half of the heat is carried by phonons below 66 cm⁻¹, and nine tenths below 332, in a spectrum that reaches 383 and whose widest gap runs from 129 to 183. Half is carried by free paths of over 0.29 nm, in modes that hold 3.9% of the heat capacity. Half is carried by phonons that are faster than 1.3 km/s, and half by those that live longer than 0.22 ps. These medians follow whichever modes still carry the heat, so more scattering can raise them.", "By frequency, in steps of 50 cm⁻¹ from zero, the shares of the heat are 47, 10, 6, 6, 10, 6, 6 and 9%. By branch, counted from the lowest at each wavevector, the first 6 carry 8, 15, 8, 11, 2 and 2%, and the other 30 together 53%.", "These are the 8 modes with the largest shares of the heat on this mesh of 630 wavevectors, each with its number of equivalent wavevectors, its frequency, speed and lifetime, and their joint share: branch 2 at q = (1/9, 0, 0), ×2, 7 cm⁻¹, 1.4 km/s, 8.5 ps, 2.3%; branch 4 at q = (1/9, 0, 1/7), ×2, 28 cm⁻¹, 3.7 km/s, 1.4 ps, 2.3%; branch 27 at q = (1/9, 0, −1/7), ×2, 251 cm⁻¹, 8.2 km/s, 0.26 ps, 1.7%; branch 2 at q = (1/9, 1/5, 0), ×4, 10 cm⁻¹, 1.3 km/s, 3.0 ps, 1.3%; branch 2 at q = (0, 1/5, 0), ×2, 8 cm⁻¹, 1.3 km/s, 4.2 ps, 1.2%; branch 4 at q = (2/9, 1/5, −1/7), ×4, 27 cm⁻¹, 3.3 km/s, 0.47 ps, 1.1%; branch 2 at q = (0, 1/5, 1/7), ×4, 15 cm⁻¹, 1.7 km/s, 1.3 ps, 1.1%; branch 2 at q = (0, 0, 1/7), ×2, 9 cm⁻¹, 1.5 km/s, 2.7 ps, 1.0%. The modes nearest Γ also stand for the longer waves that the mesh misses, so their shares, and those of the lowest frequencies, depend on the mesh. The four-phonon rates are sampled at random, so the lifetime and share of a mode that is scattered mostly that way can be far off.", "It would be 37% higher without four-phonon scattering, the same with one isotope of each element, and the same by relaxation times, which treat every collision as resisting the flow. Tunnelling between modes gives 86% of it, or 0.25 W/(m K), which is left out of the shares of the heat above. In grains of 100 nm, whose walls scatter every phonon, it is 0.29 W/(m K), or 100% as much. That includes 0.25 W/(m K) of tunnelling, which was calculated again with the walls' scattering added to the modes' widths. Of the heat in those grains, tunnelling aside, half is carried below 67 cm⁻¹ and nine tenths below 333, and the lowest three branches carry 31%. Tunnelling isn't calculated again for the mean values without four-phonon scattering and with one isotope of each element, but is held at 0.25 W/(m K).", "By the fitted force constants, the lowest optical mode at Γ is 28 cm⁻¹, with 83% of its kinetic energy on Cl (45% on Cl1 and 34% on Cl3) and 17% on Pa; and the lowest mode of the waves that double the cell, at the zone-boundary point q = (1, 0, 0) ≡ (0, 1, 0), is 15 cm⁻¹, with 59% of its kinetic energy on Pa and 41% on Cl (21% on Cl2 and 17% on Cl3). Under 40 cm⁻¹ the fit can be off by tens of cm⁻¹, and can hide a weak instability. A mode can be low because its atoms are heavy, so these shares needn't show which atom is held most loosely.", "At 600 K its phonons are strongly damped. Heat then also shifts their frequencies, which is left out, and can change the value by a third or more.", "A separate calculation of its harmonic spectrum, by frozen waves, found no imaginary mode at its own wavevectors."]}, "run_times": {"this_property": ["Drawing of randomly displaced supercells: 1 s on 4 vCPUs (AMD EPYC).", "r²SCAN+rVV10 single point, 84 runs: from 8 s (60 atoms, 2 k-points) to 15 s (60 atoms, 4 k-points) on 16 vCPUs (AMD EPYC), summing to 15 min.", "r²SCAN+rVV10 single point, 38 runs: from 14 s (48 atoms, 2 k-points) to 23 s (36 atoms, 4 k-points) on 4 vCPUs (AMD EPYC), summing to 12 min.", "r²SCAN DFPT permittivity and Born charges with their ground state (12 atoms, 45 k-points, 96-point k-mesh for the field's response in a reduced basis, 192-point k-mesh for the sum of the electric susceptibility): 2.8 min on 16 vCPUs (AMD EPYC).", "phono3py and FourPhonon, phonon Boltzmann transport with three-phonon scattering and randomly sampled four-phonon processes, after a fit of force constants to given forces (12 atoms, 630 three-phonon q-points): 5.2 min on 16 vCPUs (AMD EPYC).", "Together these used 6.9 vCPU-hours."]}}